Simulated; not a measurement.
{"formula": "Cu2TiSe3", "space_group": "C2/m", "property": "point defect", "of": {"defect": "Ti on Cu's site", "site": ["Cu", "4i", 0.0418, 0, 0.1635]}, "method": {"name": "HSE06 supercell at one k-point, with the atoms held where r²SCAN left them after a search in PBEsol, and corrected for its size", "program": "VASP 6.6.1, with our DFT code for the band gap and the permittivities, our DFT code for the step to the valence-band top, and pydefect 0.10.1 for the correction", "known_error": "This sort of defect wasn't checked systematically, but donors' levels deeper than 0.1 eV were 0.3 eV from measured ones on average, and anion vacancies' 0.5 eV. Any check of this hybrid's levels against measurement, here or in the notes, used r²SCAN's step from the supercell's highest filled level to the valence-band top. None was repeated with the hybrid's own step, which is used here. That step is calculated in our DFT code, and is taken to be the same in VASP."}, "notes": ["Where Ti has a partly filled d or f shell, its levels are less sure, since its structures and spins come from semilocal functionals, and a hybrid too can misplace such a shell.", "Each charge's spin was chosen at a k-point that splits degenerate levels, and in PBEsol unless another came close there, so a higher one may be the true one. Only the nearest neighbours are listed, so longer bonds may be left out.", "The remaining notes are on the crystal's structure and ground state.", "r²SCAN puts Cu's and Ag's filled d levels too high, so such a compound's gap is typically 0.6 to 1.1 eV too narrow, and can close."], "caution": "Some of these results are doubtful; see the notes after them.", "values": {"host_band_gap_eV": 0.84, "stable_charges": [1, 0], "further_charges_may_be_stable": true, "transition_levels": [{"charges": "+1/0", "above_valence_band_eV": null, "below_conduction_band_eV": null}]}, "structure": {"cell": {"a": 18.724, "b": 3.758, "c": 6.691, "beta": 95.09}, "sites": [["Cu", "4i", 0.0418, 0, 0.1635], ["Cu", "4i", 0.2898, 0, 0.5626], ["Ti", "4i", 0.3532, 0, 0.9427], ["Se", "4i", 0.0901, 0, 0.8431], ["Se", "4i", 0.2448, 0, 0.2107], ["Se", "4i", 0.4172, 0, 0.6409]], "relaxed_in": "r²SCAN", "starting_structure": "a calculated one, made by putting other elements into a structure from the Materials Project or the Crystallography Open Database and relaxing it with the learned potential PET-OMat"}, "ground_state": {"method": "r²SCAN", "program": "our DFT code", "energy_above_hull_meV_per_atom": 0, "magnetic_order": "none"}, "notes_on_the_results": {"notes": ["Charges from +3 to −1 were calculated, in a supercell of 48 atoms whose images lie 10.1 Å apart. There, at one mean-value k-point, away from Γ, VASP relaxed 22 defect structures with PBEsol, and then, with r²SCAN, the best at each charge that the defect held. A relaxation stops, often at its first step in the second functional, once it is predicted to gain under 4 meV more in the first or 8 meV in the second, and that gain is counted. One that runs out of steps may have up to 50 meV left. The size correction (after Kumagai and Oba) uses a static permittivity of 12 to 31 by axis, from our DFT code's perturbation theory with r²SCAN. That functional gives this crystal a direct gap of only 0.47 eV, so the permittivity is a rough one, from a coarse k-mesh that avoids the points of high symmetry. Of two sites it is on the one that is lowest at a charge of +3, by 0.46 eV in PBEsol. Its other charges were started only there, and on another site its levels may differ.", "VASP then ran HSE06 on six of the defect's structures and on the perfect cell, with the atoms held. Those are the states that were stable in r²SCAN or might become so, with any other spin that lay lowest in PBEsol but that neither of the two could hold, and the hybrid hasn't tested any other charge. The valence-band top is the perfect cell's highest level, moved by HSE06's own step from its k-point to the true top, and the gap of 0.8 eV is HSE06's by our DFT code. The step from the perfect cell's highest filled level to the valence-band top is 0.24 eV, by two HSE06 runs in our DFT code on r²SCAN's structures: the perfect supercell at its one k-point, and the crystal's own cell on a k-mesh. Having only one k-point shifts that level, usually downwards through the exact exchange, and counting the step from it cancels that error.", "A carrier that is widely spread in r²SCAN isn't shown to be localised in the hybrid. In so small a cell its exchange with itself and the size correction then make its level too deep, so that isn't settled.", "A charge of −1 isn't counted, since its last carriers may belong to the host, and stay near the defect only in so small a cell. But it may be a real state of the defect.", "As the Fermi level rises through the gap, the defect's charge seems to go from +1 to 0, then −1. (+1/0) isn't settled, and came out 0.66 eV above the valence-band top and 0.18 eV below the conduction-band bottom. (0/−1) isn't settled, and came out 0.66 eV above the valence-band top and 0.18 eV below the conduction-band bottom.", "Counting from the valence-band top, the study from r²SCAN's energies, in the same gap, has (+3/+2) at 0.13 eV; (+2/+1) at 0.23 eV; (+1/0) at 0.78 eV.", "At a charge of +1, with two unpaired electrons and 87% of the atoms' spin on three Ti, it has 4 Se at 2.40 to 2.49 Å and 1 Cu at 2.77 Å, where Cu had 4 Se at 2.38 to 2.47 Å, 1 Cu at 2.58 Å and 2 Ti at 2.85 Å (of which 2 Ti are now 3.10 Å away). At a charge of 0, with three unpaired electrons and 86% of the atoms' spin on three Ti, it has 4 Se at 2.41 to 2.51 Å, 1 Cu at 2.76 Å and 2 Ti at 3.01 Å, where Cu had 4 Se at 2.38 to 2.47 Å, 1 Cu at 2.58 Å and 2 Ti at 2.85 Å. At a charge of −1, with two unpaired electrons and 88% of the atoms' spin on four Ti, it has 4 Se at 2.41 to 2.49 Å, 1 Cu at 2.74 Å and 1 Ti at 3.02 Å, where Cu had 4 Se at 2.38 to 2.47 Å, 1 Cu at 2.58 Å and 2 Ti at 2.85 Å (of which 1 Ti is now 3.06 Å away)."]}, "run_times": {"this_property": ["Our DFT code, r²SCAN single point (12 atoms, 36 k-points): 9 s on 4 vCPUs (Intel Xeon).", "Our DFT code, HSE06 single point with band energies (12 atoms, 80 k-points, bands at 4 k-points): 4.3 min on 16 vCPUs (AMD EPYC).", "Our DFT code, HSE06 single point (12 atoms, 80 k-points): 3.1 min on 16 vCPUs (AMD EPYC).", "Our DFT code, r²SCAN single point with band energies (12 atoms, 135 k-points, bands at 4 k-points): 23 s on 4 vCPUs (Intel Xeon).", "Our DFT code, r²SCAN DFPT permittivity and Born charges with their ground state (12 atoms, 36 k-points): 3.6 min on 16 vCPUs (AMD EPYC).", "Our DFT code, r²SCAN DFPT Γ-point phonons with their ground state (12 atoms, 36 k-points): 16 min on 16 vCPUs (AMD EPYC).", "pydefect, finite-size charge corrections, 34 runs: 2 to 3 s each on 4 vCPUs, summing to 86 s.", "Our DFT code, HSE06 single point of the perfect supercell for the step to the valence-band top (48 atoms, 1 k-point): 26 s on 16 vCPUs (Intel Xeon).", "Our DFT code, HSE06 single point with band edges for the step to the valence-band top (12 atoms, 84 k-points): 46 s on 16 vCPUs (Intel Xeon).", "Its runs, timed or not, include those on the perfect crystal, and the semilocal search for the defect's structures."]}}